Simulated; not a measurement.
{"formula": "Rh12Ir3Cu", "space_group": "P4/mmm", "property": "plasma frequency and Fermi velocity", "method": {"name": "r²SCAN", "program": "The DFT code and BoltzTraP2 26.3.1", "known_error": "In our tests on 28 metals, its plasma frequencies missed the measured ones by 13% in the median and were mostly too high, most of all in the magnets Fe and FeSn, at 1.7 and 2.6 times the measured."}, "notes": ["BoltzTraP2 interpolated the bands from 4075 irreducible k-points. The sums over the Fermi surface are at 300 K, without spin–orbit coupling. The plasma frequency is Drude's, unscreened. All electrons are taken to have one mean free path λ, which isn't calculated. Correlations that make electrons heavier are left out."], "structure": {"cell": {"a": 3.802, "c": 15.17}, "sites": [["Rh", "1a", 0, 0, 0], ["Rh", "1b", 0, 0, 0.5], ["Rh", "2g", 0, 0, 0.2501], ["Rh", "4i", 0, 0.5, 0.126], ["Rh", "4i", 0, 0.5, 0.3759], ["Ir", "1c", 0.5, 0.5, 0], ["Ir", "2h", 0.5, 0.5, 0.2529], ["Cu", "1d", 0.5, 0.5, 0.5]], "relaxed_in": "r²SCAN", "starting_structure": "a calculated one from the Alexandria database"}, "values": {"plasma_frequency_eV": 5.54, "rms_fermi_velocity_1e5_m_per_s": 3.74, "resistivity_times_mean_free_path_1e-16_ohm_m2": 6.56, "lowest_plasma_frequency_eV": 4.53, "highest_plasma_frequency_eV": 5.99, "resistivity_times_mean_free_path_along_best_axis_1e-16_ohm_m2": 5.76, "resistivity_times_mean_free_path_along_worst_axis_1e-16_ohm_m2": 9.07}, "ground_state": {"method": "r²SCAN", "program": "dft", "energy_above_hull_meV_per_atom": 25, "magnetic_order": "none"}, "notes_on_the_results": {"notes": ["The plasma frequency is 5.99 eV in the ab plane and 4.53 along c, with a root mean square of 5.54. On their own k-mesh, these sums have 1.15 states per eV and atom at the Fermi level.", "The resistivity times λ is 5.76 × 10⁻¹⁶ Ω m² in the ab plane and 9.07 along c, with a harmonic mean of 6.56."]}, "run_times": {"this_property": ["r²SCAN single point with band energies, 21 runs (16 atoms, 200 k-points): from 14 s (bands at 45 k-points) to 1.7 min (bands at 513 k-points) on 16 vCPUs (Intel Xeon), summing to 19 min.", "BoltzTraP2, band interpolation and Boltzmann transport, 5 runs (16 atoms, 23 bands): from 4 s (45 irreducible k-points) to 22 s (1,539 irreducible k-points) on 4 vCPUs (AMD EPYC), summing to 43 s.", "BoltzTraP2, band interpolation and Boltzmann transport (16 atoms, 23 bands, 4,075 irreducible k-points): 81 s on 32 vCPUs (AMD EPYC).", "Together these used 5.9 vCPU-hours."]}}